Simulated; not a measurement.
{"material": "amorphous SiO₂/largely crystalline HfO₂ with an oxide layer of 75% Po and 25% La", "family": "dipole layers between amorphous silica and largely crystalline hafnia", "design": {"dopant": "La", "codopant": "Po", "share": 75}, "added_cations_1e14_per_cm2": {"La": 1.81, "Po": 5.44}, "method": "Learned potentials made this structure. NEP89 quenched the two films, and PET-MAD relaxed them, and then, with every mass set to 25 u, melted the middle of the stack at 5000 K, held it at 3200 K for 4.5 ps, cooled it to 1400 K in 9 ps and then to 100 K, and relaxed it. r²SCAN at 500 eV (PAW, Γ point, dipole correction) then relaxed it for up to 12 steps, towards 0.12 eV/Å. Atoms tagged 0 stayed where the potentials put them, and those tagged 2 moved as one body. The undoped stacks' and crystalline oxides' values were calculated beforehand in the DFT code, with the same PAW files. A threshold shift is the vacuum step of a blank, which is the same stack with a layer of HfO₂, less this stack's.", "check_against_measurements": "This method missed its check: for six elements, differences between mean shifts were 0.32 V off, where 0.25 was allowed and predicting no change gives 0.44. That supports a large change's direction, and not its size. The other quantities are unchecked. No measured shift was compared for Po.", "limits": "There is no silicon channel, gate metal or fixed charge, and the layer was put at the interface by hand. The potentials have no explicit long-range electrostatics. PET-MAD's energies favour large dipoles more than r²SCAN's do, so it probably exaggerates differences between layers. The slab's free faces can set its gap. The melt's height is fixed by an assumed volume for each oxide, which the added thickness mostly repeats.", "note": "This is one small glass. Its step scatters from glass to glass by 0.6 to 1.2 V, depending on the layer, so only the mean of many is a prediction. A state's shares are as the DFT code divides it among the atoms, and another division would give other shares.", "zero_of_the_shifts": "The blank only adds HfO₂ to HfO₂, which should shift nothing, yet its vacuum step lies 0.26 ± 0.05 V from that of the stack with no layer, for an unknown cause. So the zero of these shifts is unsure by about that much, and those from the blank were mostly more negative than the measured ones.", "threshold_shift_of_all_cells_V": {"mean": -0.697, "standard_error": 0.066, "cells": 127, "mean_from_the_stack_with_no_layer": -0.438}, "r2SCAN": {"vacuum_step_hafnia_less_silica_eV": -0.658, "slab_gap_eV": 3.147, "highest_filled_state_shares": {"Si": 0.01, "O": 0.95, "Hf": 0.01, "La": 0.01, "Po": 0.02}, "lowest_empty_state_shares": {"Si": 0.04, "O": 0.48, "Hf": 0.0, "La": 0.01, "Po": 0.47}, "threshold_shift_V": -0.59, "largest_force_left_eV_per_angstrom": 0.099, "dopants": {"La": {"effective_coordination_number": 5.69, "oxygen_bond_angstrom": 2.452, "share_of_its_oxygens_on_Si": 0.46, "share_of_its_oxygens_on_Hf": 0.23}, "Po": {"effective_coordination_number": 3.64, "oxygen_bond_angstrom": 2.076, "share_of_its_oxygens_on_Si": 0.41, "share_of_its_oxygens_on_Hf": 0.36}}, "Si_O_Si_bridges": 39, "oxygens_on_one_Si": 18, "O_O_bonds": 0}, "structure_from_the_learned_potentials": {"cell_angstrom": [10.5, 10.5, 30.0], "elements": "Si O O O O O O Si O Si O O Si O Si Si O O O O O O O Si O Si Si Si O Si O O Si O Si O O O Si Si O O O O O O Si Si O O O O O O Si Si O O O O O Si Si O O O O Si O Si O Si Hf O O Hf O O Hf Hf Hf O O Hf O O Hf O O O O O O Hf Hf O O Hf O O O O O O O O Hf O O Hf O O Hf Hf O O Hf O O O O O O Hf O Hf O O O Hf O O O Hf Hf Hf Hf O O O O O Hf Hf O O O La O O O O O O O O Po Po O Po O Po O Po Po O La", "tags": "11101010101011101001100101010110001111101001011000011100110100110100000121111222111222112121221211121112111222122122121122212111121221212121222211111111111111111111111", "positions_angstrom": [[4.094, 9.518, 14.401], [3.013, 5.601, 13.082], [1.588, 4.001, 14.775], [4.388, 4.452, 6.347], [7.769, 5.641, 18.827], [7.135, 4.186, 6.28], [9.833, 2.243, 11.993], [8.097, 5.47, 6.655], [3.187, 9.525, 15.74], [2.338, 1.19, 6.091], [3.514, 1.888, 9.782], [5.652, 2.505, 7.724], [5.482, 7.865, 9.929], [7.014, 8.155, 10.408], [0.259, 1.658, 17.346], [0.326, 8.301, 8.716], [10.202, 5.35, 18.083], [5.387, 7.601, 8.324], [7.51, 8.94, 7.258], [8.688, 9.521, 11.946], [5.02, 3.77, 10.791], [2.685, 3.723, 8.059], [7.8, 0.941, 7.848], [8.434, 4.466, 9.668], [9.202, 10.196, 5.702], [5.726, 1.55, 13.535], [0.176, 9.542, 6.034], [1.754, 4.644, 13.307], [9.549, 5.746, 5.954], [0.918, 2.204, 11.523], [9.148, 6.989, 11.763], [5.148, 8.707, 6.062], [6.307, 1.23, 8.496], [0.181, 9.492, 7.648], [4.735, 2.191, 10.765], [7.304, 5.148, 10.639], [9.472, 8.359, 9.59], [5.013, 6.389, 10.549], [10.338, 5.865, 11.458], [5.132, 10.328, 6.319], [9.875, 0.257, 17.43], [1.743, 5.409, 6.119], [5.978, 4.854, 8.56], [9.78, 4.689, 10.524], [0.517, 6.892, 7.926], [1.044, 2.336, 9.891], [5.777, 5.026, 10.15], [0.481, 6.482, 6.352], [0.49, 7.967, 5.566], [2.345, 2.781, 5.633], [3.814, 0.568, 5.773], [1.397, 0.751, 12.066], [4.385, 8.875, 10.472], [1.128, 6.312, 10.624], [2.765, 4.144, 6.489], [6.256, 7.944, 6.994], [6.042, 1.331, 10.109], [9.266, 6.026, 15.583], [8.501, 5.274, 8.23], [4.663, 1.74, 12.302], [6.557, 0.323, 5.656], [7.849, 10.387, 6.587], [1.478, 9.948, 13.013], [1.69, 8.64, 9.557], [1.267, 0.123, 5.461], [8.149, 2.87, 9.642], [5.297, 0.058, 7.944], [2.272, 2.344, 8.804], [1.971, 1.234, 7.674], [5.749, 4.013, 7.17], [7.004, 6.656, 6.375], [8.551, 8.28, 10.905], [9.968, 2.265, 24.104], [1.429, 1.215, 16.348], [2.067, 4.356, 20.96], [3.453, 5.8, 20.382], [1.725, 9.614, 18.482], [3.57, 4.014, 24.53], [2.127, 7.513, 23.008], [4.718, 5.762, 24.096], [8.57, 3.793, 18.451], [0.973, 8.584, 12.254], [2.233, 5.718, 18.838], [9.966, 5.764, 24.112], [5.968, 5.763, 22.511], [6.01, 0.512, 24.478], [1.344, 9.694, 16.446], [4.307, 9.742, 19.523], [8.818, 7.516, 24.539], [0.135, 8.074, 16.386], [8.821, 0.521, 24.538], [1.114, 1.907, 18.77], [8.819, 4.013, 24.534], [4.717, 9.26, 24.102], [5.916, 9.06, 20.344], [0.717, 9.258, 22.527], [1.778, 0.482, 20.865], [0.577, 5.597, 20.066], [7.106, 8.992, 18.641], [0.761, 4.016, 24.476], [7.027, 0.891, 17.157], [7.444, 3.957, 16.552], [7.304, 3.986, 20.961], [3.245, 9.261, 22.714], [2.0, 7.386, 20.909], [10.036, 3.9, 20.159], [5.703, 2.463, 16.789], [8.497, 2.266, 22.714], [0.761, 0.514, 24.477], [7.383, 7.515, 23.005], [9.8, 10.415, 20.215], [3.57, 7.512, 24.529], [9.968, 9.264, 24.114], [6.544, 5.805, 20.351], [8.496, 9.267, 22.727], [3.242, 5.763, 22.713], [0.063, 1.864, 20.487], [0.724, 2.263, 22.521], [10.24, 7.516, 19.55], [6.804, 0.515, 20.553], [0.716, 5.767, 22.525], [3.248, 2.262, 22.72], [6.011, 4.019, 24.477], [5.864, 2.514, 20.39], [3.57, 0.511, 24.533], [8.181, 0.264, 18.612], [4.916, 4.501, 20.225], [0.641, 9.876, 14.392], [4.042, 1.976, 20.185], [7.384, 0.516, 23.01], [7.318, 7.57, 20.968], [8.495, 5.766, 22.724], [6.01, 7.509, 24.473], [3.151, 0.741, 18.989], [7.381, 4.016, 23.005], [0.861, 9.126, 20.257], [4.716, 2.263, 24.109], [8.775, 2.006, 19.414], [5.97, 2.269, 22.526], [2.782, 6.28, 16.005], [0.76, 7.515, 24.486], [5.971, 9.259, 22.52], [2.132, 4.012, 23.004], [2.133, 0.512, 23.006], [9.86, 2.943, 17.048], [5.856, 2.663, 14.68], [4.949, 7.156, 20.14], [9.444, 8.062, 14.191], [7.241, 1.473, 12.841], [5.198, 0.223, 14.31], [7.058, 5.434, 13.982], [5.024, 8.201, 14.483], [4.207, 1.375, 17.448], [1.726, 3.398, 12.218], [4.276, 4.038, 16.512], [0.282, 5.436, 12.974], [2.271, 4.56, 16.735], [8.431, 4.314, 14.83], [6.521, 3.04, 18.583], [8.322, 1.207, 11.13], [5.955, 6.849, 16.794], [6.067, 8.784, 16.572], [3.084, 9.643, 13.141], [2.577, 7.699, 11.163], [9.192, 7.058, 17.599], [7.873, 8.7, 15.687], [4.839, 5.802, 14.826]]}, "structure_after_r2SCAN": {"cell_angstrom": [10.5, 10.5, 30.0], "elements": "Si O O O O O O Si O Si O O Si O Si Si O O O O O O O Si O Si Si Si O Si O O Si O Si O O O Si Si O O O O O O Si Si O O O O O O Si Si O O O O O Si Si O O O O Si O Si O Si Hf O O Hf O O Hf Hf Hf O O Hf O O Hf O O O O O O Hf Hf O O Hf O O O O O O O O Hf O O Hf O O Hf Hf O O Hf O O O O O O Hf O Hf O O O Hf O O O Hf Hf Hf Hf O O O O O Hf Hf O O O La O O O O O O O O Po Po O Po O Po O Po Po O La", "tags": "11101010101011101001100101010110001111101001011000011100110100110100000121111222111222112121221211121112111222122122121122212111121221212121222211111111111111111111111", "positions_angstrom": [[4.23, 9.745, 14.324], [3.002, 5.932, 12.873], [1.86, 4.261, 14.68], [4.388, 4.452, 6.347], [7.946, 6.034, 18.652], [7.135, 4.186, 6.28], [9.903, 2.336, 12.002], [8.097, 5.47, 6.655], [3.33, 9.796, 15.659], [2.338, 1.19, 6.091], [3.508, 1.884, 9.777], [5.652, 2.505, 7.724], [5.476, 7.91, 9.924], [7.012, 8.195, 10.39], [0.417, 2.035, 17.153], [0.326, 8.301, 8.716], [10.371, 5.742, 17.912], [5.387, 7.601, 8.324], [7.51, 8.94, 7.258], [8.684, 9.636, 11.864], [4.991, 3.812, 10.739], [2.685, 3.723, 8.059], [7.8, 0.941, 7.848], [8.43, 4.526, 9.686], [9.202, 10.196, 5.702], [5.799, 1.773, 13.479], [0.176, 9.542, 6.034], [1.841, 4.879, 13.205], [9.549, 5.746, 5.954], [0.969, 2.391, 11.493], [9.148, 7.103, 11.778], [5.148, 8.707, 6.062], [6.307, 1.23, 8.496], [0.181, 9.492, 7.648], [4.742, 2.227, 10.733], [7.282, 5.197, 10.636], [9.466, 8.382, 9.572], [4.995, 6.434, 10.532], [10.324, 5.98, 11.457], [5.132, 10.328, 6.319], [10.022, 0.641, 17.262], [1.743, 5.409, 6.119], [5.978, 4.854, 8.56], [9.756, 4.78, 10.563], [0.517, 6.892, 7.926], [1.028, 2.444, 9.852], [5.759, 5.073, 10.136], [0.481, 6.482, 6.352], [0.49, 7.967, 5.566], [2.345, 2.781, 5.633], [3.814, 0.568, 5.773], [1.567, 0.972, 11.983], [4.408, 8.94, 10.46], [1.083, 6.454, 10.611], [2.765, 4.144, 6.489], [6.256, 7.944, 6.994], [6.059, 1.375, 10.098], [9.351, 6.383, 15.448], [8.501, 5.274, 8.23], [4.686, 1.84, 12.28], [6.557, 0.323, 5.656], [7.849, 10.387, 6.587], [1.638, 10.176, 12.924], [1.709, 8.682, 9.492], [1.267, 0.123, 5.461], [8.177, 2.93, 9.663], [5.297, 0.058, 7.944], [2.272, 2.344, 8.804], [1.971, 1.234, 7.674], [5.749, 4.013, 7.17], [7.004, 6.656, 6.375], [8.538, 8.353, 10.882], [10.122, 2.676, 23.913], [1.586, 1.556, 16.171], [2.221, 4.766, 20.766], [3.615, 6.216, 20.198], [1.881, 9.99, 18.341], [3.724, 4.425, 24.34], [2.282, 7.923, 22.818], [4.872, 6.173, 23.906], [8.735, 4.176, 18.265], [1.076, 8.824, 12.188], [2.404, 6.104, 18.644], [10.12, 6.175, 23.922], [6.122, 6.174, 22.321], [6.164, 0.923, 24.288], [1.477, 10.036, 16.33], [4.513, 10.138, 19.275], [8.972, 7.926, 24.349], [0.264, 8.431, 16.285], [8.976, 0.932, 24.348], [1.266, 2.308, 18.576], [8.973, 4.424, 24.344], [4.871, 9.67, 23.912], [6.082, 9.457, 20.171], [0.872, 9.668, 22.337], [1.937, 0.88, 20.672], [0.73, 5.988, 19.897], [7.282, 9.351, 18.452], [0.915, 4.427, 24.286], [7.157, 1.242, 16.993], [7.588, 4.303, 16.374], [7.459, 4.395, 20.769], [3.4, 9.672, 22.524], [2.151, 7.788, 20.718], [10.193, 4.298, 19.998], [5.842, 2.819, 16.655], [8.651, 2.676, 22.524], [0.916, 0.925, 24.286], [7.537, 7.925, 22.815], [9.951, 10.82, 20.039], [3.724, 7.923, 24.339], [10.123, 9.674, 23.924], [6.699, 6.204, 20.169], [8.65, 9.677, 22.537], [3.396, 6.174, 22.523], [0.23, 2.271, 20.302], [0.878, 2.674, 22.331], [10.368, 7.915, 19.391], [6.98, 0.91, 20.345], [0.87, 6.178, 22.335], [3.402, 2.672, 22.53], [6.165, 4.43, 24.287], [6.003, 2.922, 20.223], [3.724, 0.921, 24.343], [8.326, 0.664, 18.456], [5.066, 4.902, 20.044], [0.782, 10.184, 14.283], [4.191, 2.362, 20.004], [7.538, 0.926, 22.82], [7.485, 7.967, 20.772], [8.649, 6.176, 22.534], [6.164, 7.92, 24.282], [3.309, 1.122, 18.816], [7.535, 4.426, 22.815], [0.997, 9.523, 20.109], [4.871, 2.673, 23.919], [8.956, 2.406, 19.216], [6.125, 2.68, 22.336], [2.919, 6.642, 15.834], [0.914, 7.926, 24.296], [6.125, 9.669, 22.33], [2.286, 4.423, 22.814], [2.287, 0.922, 22.816], [10.025, 3.33, 16.843], [5.902, 2.947, 14.551], [5.106, 7.572, 19.965], [9.576, 8.396, 14.102], [7.293, 1.735, 12.743], [5.353, 0.439, 14.279], [7.167, 5.683, 13.808], [5.161, 8.442, 14.367], [4.324, 1.745, 17.254], [1.772, 3.627, 12.115], [4.454, 4.446, 16.472], [0.305, 5.577, 12.964], [2.45, 4.944, 16.629], [8.583, 4.669, 14.685], [6.695, 3.41, 18.426], [8.398, 1.337, 11.112], [6.171, 7.183, 16.658], [6.239, 9.12, 16.466], [3.226, 9.834, 13.056], [2.578, 7.792, 11.133], [9.323, 7.431, 17.488], [8.009, 9.088, 15.547], [5.019, 6.107, 14.746]]}, "run_times": ["melt and quench of 2 cells with the learned potential PET-MAD, 64 runs (167 atoms): 2,121 to 5,614 s each on 4 vCPUs (AMD EPYC, Intel Xeon).", "r²SCAN relaxation, 128 runs (167 atoms): 525 to 2,650 s each on 16 vCPUs (AMD EPYC, Intel Xeon).", "HSE06 single point, 4 runs (167 atoms): 605 to 1,013 s each on 16 vCPUs (AMD EPYC)."]}